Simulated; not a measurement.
{"formula": "K3Na2LiTeO6", "space_group": "Cc", "property": "band gap under pressure", "method": {"name": "r²SCAN, from cells of slightly less and more volume with the shape and atoms relaxed, at 0 K", "program": "dft", "known_error": "In our tests of r²SCAN on nine mostly stiff crystals without moments, the gap's dE/d ln V was on average 1.0 eV from the measured one and its dE/dP 7 meV per GPa, though a soft crystal's error per GPa can be many times that."}, "notes": ["The slopes leave out spin–orbit coupling, which can change them.", "The remaining notes are on the crystal's structure and ground state.", "The gap in r²SCAN is typically 20 to 30% too narrow, by our tests."], "structure": {"cell": {"a": 9.238, "b": 11.909, "c": 6.761, "beta": 93.7}, "sites": [["K", "4a", 0, 0.0167, 0], ["K", "4a", 0.1476, 0.4598, 0.5343], ["K", "4a", 0.3294, 0.0485, 0.3464], ["Na", "4a", 0.0476, 0.2709, 0.8826], ["Na", "4a", 0.2443, 0.2854, 0.1854], ["Li", "4a", 0.1368, 0.2196, 0.5323], ["Te", "4a", 0.3892, 0.2426, 0.781], ["O", "4a", 0.0025, 0.3799, 0.1805], ["O", "4a", 0.0637, 0.1627, 0.2823], ["O", "4a", 0.2136, 0.1473, 0.7699], ["O", "4a", 0.2771, 0.3673, 0.878], ["O", "4a", 0.3323, 0.2874, 0.507], ["O", "4a", 0.4469, 0.1996, 0.0552]], "relaxed_in": "r²SCAN", "starting_structure": "a measured one from the Crystallography Open Database"}, "values": {"gap_slope_with_pressure_meV_per_GPa": 90.2, "gap_slope_with_log_volume_eV": -5.47, "least_direct_gap_slope_with_log_volume_eV": -5.44, "hydrostatic_bulk_modulus_GPa": 60.6}, "ground_state": {"method": "r²SCAN", "program": "dft", "energy_above_hull_meV_per_atom": 0, "band_gap_eV": 3.11, "band_gap_with_spin_orbit_eV": 3.11, "magnetic_order": "none"}, "notes_on_the_results": {"notes": ["With 2% less and more volume (steps of 0.02 in ln V), and the shape and atoms relaxed, the pressure changes by +1.28 and −1.15 GPa, which is a bulk modulus of 60.6 GPa. Each 1% of volume changes a by 0.33%, b by 0.34% and c by 0.34%, and the angles too.", "The r²SCAN gap changes by +110 meV when squeezed and by −109 meV when stretched, so dE/d ln V is −5.47 eV and dE/dP is 90.2 meV per GPa.", "The least direct gap changes by +110 meV when squeezed and by −108 meV when stretched, so its dE/d ln V is −5.44 eV and its dE/dP is 89.8 meV per GPa."]}, "run_times": {"this_property": ["r²SCAN relaxation in a fixed cell, 7 runs (26 atoms, 96 k-points): from 19 s (1 step) to 41 s (5 steps) on 16 vCPUs (AMD EPYC), summing to 4.0 min.", "r²SCAN single point with band energies, 3 runs (26 atoms, 24 k-points, bands at 48 k-points): 11 to 18 s each on 16 vCPUs (AMD EPYC), summing to 45 s.", "Together these used 76 vCPU-minutes."]}}